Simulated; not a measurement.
{"formula": "Ta3NbMoS10", "space_group": "R3m", "property": "Bader charges", "method": {"name": "r²SCAN+rVV10, with Bader's analysis of the density", "program": "our DFT code", "known_error": "In our tests on over 100 crystals, our DFT code's and VASP's mean charges of an element differed by 0.01 e in the median, and by about 0.3 e at most, in perchlorates, where our DFT code's match a calculation with all the electrons."}, "notes": ["Sites are numbered by element in the order of the structure's list, and are given only where an element's atoms differ by 0.05 e or more.", "A Bader charge is not an oxidation state: in a salt it's usually smaller, and in an alloy it also counts how the atoms share the space.", "Our own script averages the atoms' charges, and gives any maximum of the density on a bond between two like atoms of a non-metal or metalloid to those atoms.", "Electrons between the atoms, as in an electride, count as an atom's unless the density has a maximum there.", "The values leave out spin–orbit coupling.", "The remaining notes are on the crystal's structure and ground state.", "r²SCAN+rVV10 can give a metal moments that are too large, or that the real one lacks, and can choose the wrong order."], "caution": "The crystal's structure or ground state is in some doubt; see the notes after the results.", "values": {"mean_charges_e": {"Ta": 1.85, "Nb": 1.72, "Mo": 1.36, "S": -0.86}, "charges_of_unlike_sites_e": {"S1": -0.86, "S2": -0.86, "S3": -0.93, "S4": -0.92, "S5": -0.92, "S6": -0.93, "S7": -0.93, "S8": -0.92, "S9": -0.67, "S10": -0.67}, "mean_basin_volumes_Å3": {"Ta": 12.5, "Nb": 12.4, "Mo": 13.0, "S": 22.6}}, "structure": {"cell": {"a": 3.298, "c": 92.079}, "sites": [["Ta", "3a", 0, 0, 0], ["Ta", "3a", 0, 0, 0.2009], ["Ta", "3a", 0, 0, 0.4004], ["Nb", "3a", 0, 0, 0.8006], ["Mo", "3a", 0, 0, 0.6003], ["S", "3a", 0, 0, 0.1168], ["S", "3a", 0, 0, 0.151], ["S", "3a", 0, 0, 0.3163], ["S", "3a", 0, 0, 0.3503], ["S", "3a", 0, 0, 0.5172], ["S", "3a", 0, 0, 0.5512], ["S", "3a", 0, 0, 0.7167], ["S", "3a", 0, 0, 0.7507], ["S", "3a", 0, 0, 0.9172], ["S", "3a", 0, 0, 0.9501]], "relaxed_in": "r²SCAN+rVV10", "starting_structure": "a calculated one, made by putting other elements into a structure from the Materials Project or the Crystallography Open Database and relaxing it with the learned potential PET-OMat"}, "ground_state": {"method": "r²SCAN+rVV10", "program": "our DFT code", "energy_above_hull_meV_per_atom": 10, "magnetic_order": "antiferromagnetic"}, "notes_on_the_results": {"notes": ["The remaining notes are on the crystal's structure and ground state.", "In its magnetic order, a distortion shifts atoms by up to 0.01 Å, which is averaged out in the structure that is given.", "The ground state's bands, in r²SCAN+rVV10, touch or overlap only slightly, and that functional can close a real gap."]}, "run_times": {"this_property": ["Our DFT code, r²SCAN+rVV10 single point with Bader charges (60 atoms, 90 k-points, spin-polarised): 16 min on 16 vCPUs (AMD EPYC)."]}}